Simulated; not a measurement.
{"formula": "BaLa2Sc2O7", "space_group": "P4_2/mnm", "property": "point defect", "of": {"defect": "O vacancy", "site": ["O", "8j", 0.305, 0.305, 0.2921]}, "method": {"name": "r²SCAN supercell at one k-point, searched from several starting structures in PBEsol, corrected for its size, and set against HSE06's band edges", "program": "VASP 6.6.1, with our DFT code for the band edges and the permittivity, and pydefect 0.10.1 for the correction", "known_error": "Seven anion vacancies' levels were 0.6 eV from measured ones on average; formation energies were 0.5 eV off for Schottky and Frenkel pairs, nearly all in halides, and a like calculation of neutral oxygen vacancies was 0.8 eV off."}, "notes": ["The remaining notes are on the crystal's structure and ground state.", "The gap in r²SCAN is typically 20 to 30% too narrow, by our tests."], "caution": "Some of these results are doubtful; see the notes after them.", "values": {"host_band_gap_eV": 5.33, "stable_charges": [2, 1, 0], "further_charges_may_be_stable": true, "transition_levels": [{"charges": "+2/+1", "above_valence_band_eV": 3.21, "below_conduction_band_eV": 2.12}, {"charges": "+1/0", "above_valence_band_eV": 4.13, "below_conduction_band_eV": 1.2}], "formation_energy_with_fermi_level_at_valence_band_top_eV": {"+2": -6.68, "+1": -3.47, "0": 0.67}, "formation_energy_with_fermi_level_in_mid_gap_eV": -1.35, "growth_for_these_energies": {"favours_the_defect": "most", "chemical_potentials_from_elements_at_0_K_eV": {"O": -5.96}, "in_equilibrium_with": ["elemental Ba", "solid LaScO₃ from the Materials Project"]}, "opposite_growth": {"chemical_potentials_from_elements_at_0_K_eV": {"O": -1.1}, "in_equilibrium_with": ["O₂ gas at 1000 K and 1 bar"], "adds_to_formation_energy_eV": 4.86}, "unpaired_electrons": {"+2": 0, "+1": 1, "0": 0}, "capture_of_a_carrier": {"charge_before": 1, "captures": "hole", "zero_phonon_line_eV": 3.21, "relaxation_energy_eV": 0.82, "mean_phonon_energy_meV": 53, "huang_rhys_factor": 15.5, "classical_barrier_to_nonradiative_capture_eV": 1.73, "emission_peak_if_radiative_eV": 2.39, "emission_width_at_300_K_eV": 0.56}}, "structure": {"cell": {"a": 5.824, "c": 20.663}, "sites": [["Ba", "4f", 0.2418, 0.2418, 0], ["La", "8j", 0.23, 0.23, 0.1836], ["Sc", "8j", 0.2443, 0.2443, 0.4007], ["O", "4e", 0, 0, 0.0942], ["O", "4e", 0, 0, 0.376], ["O", "4g", 0.2813, 0.7187, 0], ["O", "8h", 0, 0.5, 0.11], ["O", "8j", 0.305, 0.305, 0.2921]], "relaxed_in": "r²SCAN", "starting_structure": "a calculated one from the Materials Project"}, "ground_state": {"method": "r²SCAN", "program": "our DFT code", "energy_above_hull_meV_per_atom": 0, "magnetic_order": "none"}, "notes_on_the_results": {"notes": ["Charges from +2 to 0 were calculated, in a supercell of 192 atoms whose images lie 11.6 Å apart. There, at one mean-value k-point, away from Γ, VASP relaxed eight defect structures with PBEsol, and then, with r²SCAN, the best at each charge that the defect held. A relaxation stops, often at its first step in the second functional, once it is predicted to gain under 4 meV more in the first or 8 meV in the second, and that gain is counted. One that runs out of steps may have up to 50 meV left. The size correction (after Kumagai and Oba) uses a static permittivity of 25. Of three sites it is on the one that is lowest at a charge of +2, by 0.25 and 0.56 eV in PBEsol. Its other charges were started only there, and on another site its levels may differ. Of the five sites that O has, only three were calculated.", "Aligned by the mean electrostatic potential, HSE06's valence-band top lies 0.69 eV below r²SCAN's, and its conduction-band bottom 0.38 eV above r²SCAN's, whose gap is 4.26 eV with the supercell's settings. Unless it is said below, a deep level stays put while those edges move, so its depth changes by that edge's shift.", "At a charge of +2, its nearest Sc (at first 2.30 Å away) moves about 0.1 Å outwards, and its 3 nearest La (at first 2.33 to 2.53 Å away) move about 0.2 Å outwards. At a charge of +1, with one unpaired electron and 55% of the atoms' spin on three La, its nearest Sc (at first 2.30 Å away) moves about 0.1 Å outwards, and its 3 nearest La (at first 2.33 to 2.53 Å away) move about 0.15 Å outwards. At a charge of 0, its nearest Sc (at first 2.30 Å away) moves about 0.05 Å outwards, and its 3 nearest La (at first 2.33 to 2.53 Å away) move about 0.1 Å outwards.", "At a charge of +1 the defect can capture a hole from the valence-band top, which frees 3.21 eV. The atoms then move, by 3.0 amu^½ Å in mass-weighted distance, and give 0.82 eV to phonons, so the emission peaks at 2.39 eV. Of that relaxation, 0.22 eV is the correction for the cell's size, mostly for the ions' polarisation beyond it. The motion and its forces are only those within the cell. By the forces that set off that motion, the phonons' mean energy is 53 meV, and so the Huang–Rhys factor is 16. That makes the band 0.49 eV wide at half its height in the cold, and 0.56 eV at 300 K. The two states' parabolas cross 1.7 eV up, which is the classical barrier to capture without light. Any error in HSE06's gap passes into these energies. Stiff modes rule the phonons' mean energy, so the Huang–Rhys factor is a lower bound. The hole is taken from its band's edge, though by this method it first traps itself in this crystal, by 0.51 eV, which would lower the zero-phonon line by as much. In our tests in GaN, this method's emission peaks were 0.15 to 0.9 eV too low.", "Much of the conduction-band bottom lies on La, whose 4f levels r²SCAN misplaces, so the defect's levels are less sure than usual. No run was made at a negative charge, since the search stops where PBEsol shows no level of the defect's own for more electrons, so such a state isn't ruled out.", "O₂ is taken as no richer than at 1000 K and 1 bar, and all else is at 0 K. With the Fermi level less than 3.47 eV above the valence-band top its energy is below zero, so it would form until it had pushed the Fermi level back.", "HSE06 often makes so wide a gap too narrow, by a few tenths of an eV or, in the widest, by over 2 eV, so levels may lie further from one edge or both than is given, and one just inside the true gap may be missed. The edges' error also passes into the formation energies of charged states, and of those with a shallow or localised carrier."]}, "run_times": {"this_property": ["Our DFT code, r²SCAN single point (48 atoms, 16 k-points): 43 s on 4 vCPUs (Intel Xeon).", "Our DFT code, HSE06 single point with band energies (48 atoms, 16 k-points, bands at 2 k-points): 7.2 min on 32 vCPUs (Intel Xeon).", "Our DFT code, r²SCAN single point with band energies (48 atoms, 36 k-points, bands at 4 k-points): 24 s on 16 vCPUs (Intel Xeon).", "Our DFT code, r²SCAN DFPT Γ-point phonons, permittivity and Born charges with their ground state (48 atoms, 16 k-points, 16-point k-mesh for the field's response in a reduced basis): 25 min on 16 vCPUs (AMD EPYC).", "pydefect, finite-size charge corrections, 10 runs: 3 to 5 s each on 4 vCPUs (AMD EPYC), summing to 37 s.", "Its runs, timed or not, include those on the perfect crystal, and any on an element, but not those behind its hull of competing phases."]}}